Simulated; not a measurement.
{"formula": "V2OF5", "space_group": "P1", "property": "relaxed structure and formation energy", "method": {"name": "r²SCAN+U (U = 1 eV on V)", "program": "dft", "known_error": "On oxides and halides with a U in our tests, it missed measured formation enthalpies by 0.03 eV per atom and volumes by 1% on average. Its competing phases and elements may have used any of our builds. Put on one zero, their energies agreed within 0.13 meV per atom in nine of ten, but about one magnetic run in fifty ended in another state."}, "notes": ["The hull is built from a list of measured and predicted phases of these elements, in the same method. Most of those were relaxed by a learned potential and then loosely by DFT, which in a few left the potential's cell as it was.", "The energies of the metals with a U, and of O₂, F₂ and Cl₂, each have a shift that is fitted to measured formation enthalpies.", "In our tests on fluorides of Cr and Co, the method favoured the metal's higher valence by about 0.2 eV per metal atom, which bears on the energy above the hull.", "A label such as V1 counts that element's sites, in the structure's order.", "The formation energy is relative to V's fitted energy, O₂'s fitted energy and F₂'s fitted energy.", "In our tests on five chlorides and bromides, the gap in r²SCAN with a U was up to 1.5 eV too narrow. We have tested no fluoride, whose gap may be several eV too narrow.", "r²SCAN+U can choose the wrong magnetic order, or give one to a crystal that really has none."], "caution": "Some of these results are doubtful; see the notes after them.", "values": {"formation_energy_eV_per_atom": -3.038, "energy_above_hull_meV_per_atom": 0, "band_gap_eV": 1.21, "gap_is_direct": false, "least_direct_gap_eV": 1.22, "density_g_per_cm3": 3.51, "volume_Å3_per_atom": 12.59, "magnetic_order": "ferromagnetic", "kind_of_order_is_decided_in_this_method": false, "net_moment_μB_per_formula_unit": 3.0, "dimensions_of_bonding": 3, "is_polar": true, "nearest_neighbours_Å": {"V–O": 1.64, "V–F": 1.89}, "neighbours": {"V1, V5, V6 and V7": "5 F at 1.89 to 2.00 Å and 1 O at 1.92 to 1.94 Å [VF₅O octahedron, angles 87 to 95°]", "V2, V3, V4 and V8": "1 O at 1.64 to 1.65 Å and 5 F at 1.90 to 2.04 Å [VOF₅ octahedron, uneven bonds, angles 81 to 98°]", "O1, O2, O3 and O4": "2 V (1 at 1.64 to 1.65 and 1 at 1.92 to 1.94 Å) (153 to 157° apart)", "F1, F2, F3, F4, F5, F6, F7, F8, F9, F10, F11, F12, F13, F14, F15, F16, F17, F18, F19 and F20": "2 V at 1.89 to 2.04 Å (144 to 155° apart)"}, "shortest_distances_of_other_pairs_Å": {"V–V": 3.48}, "lowest_mixture_of_other_formulas": [{"formula": "V4OF11", "space_group": "C2", "share_of_atoms": 0.5, "formation_energy_eV_per_atom": -3.117, "structure_is_from": "the Materials Project"}, {"formula": "V4O3F9", "space_group": "P1", "share_of_atoms": 0.5, "formation_energy_eV_per_atom": -2.96, "structure_is_from": "the Materials Project"}], "energy_above_that_mixture_meV_per_atom": 0}, "structure": {"cell": {"a": 5.151, "b": 5.321, "c": 16.986, "alpha": 83.08, "beta": 81.5, "gamma": 61.22}, "sites": [["V", "1a", 0, 0, 0], ["V", "1a", 0.1114, 0.1419, 0.63], ["V", "1a", 0.2193, 0.2715, 0.2427], ["V", "1a", 0.3537, 0.3537, 0.8837], ["V", "1a", 0.4925, 0.4984, 0.4985], ["V", "1a", 0.6267, 0.6241, 0.1262], ["V", "1a", 0.7459, 0.7313, 0.7496], ["V", "1a", 0.8544, 0.9085, 0.3784], ["O", "1a", 0.013, 0.4084, 0.6873], ["O", "1a", 0.2131, 0.211, 0.9571], ["O", "1a", 0.7569, 0.1825, 0.4317], ["O", "1a", 1.0063, 0.4194, 0.1696], ["F", "1a", 0.0405, 0.0267, 0.2846], ["F", "1a", 0.2036, 0.8226, 0.5635], ["F", "1a", 0.2191, 0.835, 0.0894], ["F", "1a", 0.2504, 0.6696, 0.4122], ["F", "1a", 0.2744, 0.2897, 0.5371], ["F", "1a", 0.2874, 0.6847, 0.939], ["F", "1a", 0.4649, 0.4623, 0.2143], ["F", "1a", 0.4491, 0.0762, 0.8085], ["F", "1a", 0.4872, 0.0698, 0.33], ["F", "1a", 0.5104, 0.8973, 0.6612], ["F", "1a", 0.5207, 0.5406, 0.7937], ["F", "1a", 0.5345, 0.946, 0.1842], ["F", "1a", 0.7047, 0.7086, 0.4618], ["F", "1a", 0.7044, 0.3105, 0.0631], ["F", "1a", 0.7264, 0.325, 0.5864], ["F", "1a", 0.7605, 0.1621, 0.9119], ["F", "1a", 0.7712, 0.7846, 0.0354], ["F", "1a", 0.9715, 0.5541, 0.3177], ["F", "1a", 0.9637, 0.9351, 0.7107], ["F", "1a", 0.9751, 0.597, 0.8393]], "relaxed_in": "r²SCAN+U (U = 1 eV on V)", "before_relaxation": {"source": "a calculated one from the Materials Project", "space_group": "P1", "cell": {"a": 5.266, "b": 5.434, "c": 17.44, "alpha": 83.07, "beta": 81.54, "gamma": 61.1}, "sites": [["V", "1a", 0, 0, 0], ["V", "1a", 0.1007, 0.1448, 0.6305], ["V", "1a", 0.2098, 0.276, 0.2462], ["V", "1a", 0.3554, 0.3528, 0.883], ["V", "1a", 0.481, 0.5034, 0.4998], ["V", "1a", 0.6219, 0.6272, 0.1286], ["V", "1a", 0.7402, 0.7338, 0.7502], ["V", "1a", 0.8431, 0.9121, 0.3798], ["O", "1a", 0.0014, 0.4163, 0.6862], ["O", "1a", 0.2107, 0.2056, 0.9546], ["O", "1a", 0.7433, 0.1862, 0.4333], ["O", "1a", 0.9911, 0.4212, 0.1741], ["F", "1a", 0.0256, 0.0373, 0.2885], ["F", "1a", 0.2008, 0.828, 0.5643], ["F", "1a", 0.2351, 0.841, 0.089], ["F", "1a", 0.2384, 0.6803, 0.4135], ["F", "1a", 0.2608, 0.2973, 0.5383], ["F", "1a", 0.2882, 0.6708, 0.9415], ["F", "1a", 0.4407, 0.472, 0.2163], ["F", "1a", 0.4565, 0.0669, 0.8097], ["F", "1a", 0.4699, 0.0845, 0.3329], ["F", "1a", 0.4966, 0.911, 0.6627], ["F", "1a", 0.5161, 0.5342, 0.7954], ["F", "1a", 0.5204, 0.9557, 0.1875], ["F", "1a", 0.6986, 0.7101, 0.4624], ["F", "1a", 0.7118, 0.315, 0.0642], ["F", "1a", 0.7201, 0.3241, 0.5864], ["F", "1a", 0.7547, 0.1532, 0.9121], ["F", "1a", 0.7878, 0.7869, 0.0396], ["F", "1a", 0.9555, 0.5694, 0.3187], ["F", "1a", 0.9618, 0.939, 0.7102], ["F", "1a", 0.9813, 0.5849, 0.8374]]}}, "notes_on_the_results": {"notes": ["DFT reaches this structure both by itself and after a learned potential has taken the relaxation's first steps. No distortion of lower symmetry was looked for, except any that an order of spins or orbitals brings, so the crystal may be unstable against one.", "Through its 1 O and 5 F, each V shares corners with 6 V (V–O/F–V 144 to 157°).", "Another structure of this formula, one from the Materials Project in space group P3_2, lies 2 meV per atom below the crystal, which counts as a tie, and has nearly the same volume.", "The magnetic order is undecided, since the lowest states are too close to rank with confidence.", "Occupations of the d shells' natural orbitals, out of 1 for each spin, with U = 1 eV on V: V1, majority 0.95, 0.94, 0.22, 0.20, 0.14 and minority 0.19, 0.18, 0.09, 0.07 × 2; V2, majority 0.98, 0.37 × 2, 0.30, 0.19 and minority 0.28, 0.18, 0.17 × 2, 0.07; V3, majority 0.98, 0.36, 0.35, 0.29, 0.19 and minority 0.28, 0.19, 0.18, 0.17, 0.07; V4, majority 0.98, 0.37, 0.36, 0.29, 0.20 and minority 0.28, 0.18 × 2, 0.17, 0.07. Other sites are left out.", "The electrons with a U may settle in several states, and this is the lowest that a search found in this cell.", "The band gap is indirect, from the zone-boundary point k = (0.5, 0.5, 0) to the zone-boundary point k = (0, 0.5, 0). Both edges of the gap belong to the majority spin. The least direct gap within one spin lies at the zone-boundary point k = (0, 0.5, 0.5). Here k is in the reciprocal axes of the conventional cell."]}, "run_times": {"relaxation_and_ground_state": ["The learned potential PET-OMat, first guess at the structure, which DFT may not use (32 atoms): 16 s on 4 vCPUs (AMD EPYC).", "r²SCAN+U single point, 58 runs (spin-polarised): from 15 s (32 atoms, 16 k-points, light settings) to 4.2 min (32 atoms, 112 k-points) on 16 vCPUs (Intel Xeon), summing to 40 min.", "r²SCAN+U single point (32 atoms, 16 k-points, light settings): 35 s on 4 vCPUs (Intel Xeon).", "r²SCAN+U search for the lowest filling of the orbitals, 3 runs (32 atoms, 9 k-points, spin-polarised, light settings): 83 s to 22 min each on 4 vCPUs (Intel Xeon), summing to 40 min.", "r²SCAN+U relaxation, 9 runs (spin-polarised): from 1.9 min (32 atoms, 30 k-points, 8 steps) to 9.0 min (32 atoms, 30 k-points, 9 steps) on 16 vCPUs (Intel Xeon), summing to 30 min.", "r²SCAN+U single point with band energies, 2 runs (32 atoms, 112 k-points, spin-polarised): 89 s (bands at 23 k-points) and 3.0 min (bands at 71 k-points) on 16 vCPUs (Intel Xeon).", "Together these used 23 vCPU-hours."]}}